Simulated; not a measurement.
{"formula": "MgNi6Ga6", "space_group": "Immm", "property": "plasma frequency and Fermi velocity", "method": {"name": "r²SCAN", "program": "The DFT code and BoltzTraP2 26.3.1", "known_error": "In our tests on 28 metals, its plasma frequencies missed the measured ones by 13% in the median and were mostly too high, most of all in the magnets Fe and FeSn, at 1.7 and 2.6 times the measured."}, "notes": ["BoltzTraP2 interpolated the bands from 4508 irreducible k-points. The sums over the Fermi surface are at 300 K, without spin–orbit coupling. The plasma frequency is Drude's, unscreened. All electrons are taken to have one mean free path λ, which isn't calculated. Correlations that make electrons heavier are left out.", "These are the figures of the magnetic order that is given, and can change much with that order."], "caution": "The crystal's structure or ground state is in some doubt; see the notes after the results.", "values": {"plasma_frequency_eV": 4.15, "rms_fermi_velocity_1e5_m_per_s": 4.26, "resistivity_times_mean_free_path_1e-16_ohm_m2": 13.9, "lowest_plasma_frequency_eV": 2.8, "highest_plasma_frequency_eV": 5.57, "resistivity_times_mean_free_path_along_best_axis_1e-16_ohm_m2": 8.59, "resistivity_times_mean_free_path_along_worst_axis_1e-16_ohm_m2": 23.7, "spin_polarisation_of_current_percent": -1}, "structure": {"cell": {"a": 4.944, "b": 8.029, "c": 8.542}, "sites": [["Mg", "2a", 0, 0, 0], ["Ni", "4h", 0, 0.2583, 0.5], ["Ni", "8k", 0.25, 0.25, 0.25], ["Ga", "4g", 0, 0.3339, 0], ["Ga", "4i", 0, 0, 0.3411], ["Ga", "4j", 0.5, 0, 0.1772]], "relaxed_in": "r²SCAN", "starting_structure": "a calculated one from the Alexandria database"}, "ground_state": {"method": "r²SCAN", "program": "dft", "energy_above_hull_meV_per_atom": 37, "magnetic_order": "ferromagnetic", "kind_of_order_is_decided_in_this_method": false}, "notes_on_the_results": {"notes": ["The plasma frequency is 5.57 eV along b, 3.56 along a and 2.80 along c, with a root mean square of 4.15.", "The resistivity times λ is 8.59 × 10⁻¹⁶ Ω m² along b, 17.6 along a and 23.7 along c, with a harmonic mean of 13.9.", "The mean plasma frequency is 2.91 eV for the majority spin and 2.95 eV for the minority spin, which add in squares. In these sums the two spins have 0.31 and 0.17 states per eV and atom, with root-mean-square velocities of 3.73 and 5.09 × 10⁵ m/s. With one relaxation time, the current's spin polarisation is 1%, in favour of the minority spin.", "The remaining notes are on the crystal's structure and ground state.", "The magnetic order is undecided, since the lowest states are too close to rank with confidence. DFT often gives a metal weak moments that the real one lacks, so this one's may not be real."]}, "run_times": {"this_property": ["r²SCAN single point with band energies, 19 runs (13 atoms, 540 k-points, spin-polarised): from 31 s (bands at 89 k-points) to 82 s (bands at 501 k-points) on 16 vCPUs (AMD EPYC), summing to 20 min.", "BoltzTraP2, band interpolation and Boltzmann transport, 4 runs (13 atoms, 12 bands): from 7 s (89 irreducible k-points) to 18 s (1,408 irreducible k-points) on 4 vCPUs (AMD EPYC), summing to 42 s.", "BoltzTraP2, band interpolation and Boltzmann transport (13 atoms, 12 bands, 4,508 irreducible k-points): 77 s on 32 vCPUs (AMD EPYC).", "Together these used 6.0 vCPU-hours."]}}